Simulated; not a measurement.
{"formula": "CdZr4(PO4)6", "space_group": "R-3", "property": "relaxed structure and formation energy", "method": {"name": "r²SCAN", "program": "dft", "known_error": "On oxides and halides in our tests, it missed measured formation enthalpies by 0.07 eV per atom and volumes by 1% on average. Its competing phases and elements may have used any of our builds. Put on one zero, their energies agreed within 0.13 meV per atom in nine of ten, but about one magnetic run in fifty ended in another state."}, "notes": ["A learned potential took the relaxation's first steps, and DFT finished it. No distortion of lower symmetry was looked for, except any that an order of spins or orbitals brings, so the crystal may be unstable against one.", "The hull is built from a list of measured and predicted phases of these elements, in the same method. Most of those were relaxed by a learned potential and then loosely by DFT, which in a few left the potential's cell as it was.", "In our tests the cohesive energies of 22 transition metals missed by 0.4 eV per atom on average, and a compound carries its elements' errors in proportion.", "A label such as Zr1 counts that element's sites, in the structure's order.", "Our list of phases has no other structure of this formula, so none was compared.", "The gap in r²SCAN is typically 20 to 30% too narrow, by our tests."], "values": {"formation_energy_eV_per_atom": -2.878, "energy_above_hull_meV_per_atom": 0, "cohesive_energy_eV_per_atom": 6.09, "band_gap_eV": 4.65, "gap_is_direct": true, "least_direct_gap_eV": 4.65, "density_g_per_cm3": 3.42, "volume_Å3_per_atom": 14.51, "magnetic_order": "none", "dimensions_of_bonding": 3, "is_polar": false, "nearest_neighbours_Å": {"P–O": 1.52, "Zr–O": 2.01, "Cd–O": 2.37}, "neighbours": {"Cd": "6 O at 2.37 Å", "Zr1 and Zr2": "6 O at 2.01 to 2.17 Å [ZrO₆ octahedron, angles 77 to 99°]", "P": "4 O (2 at 1.52, 1 at 1.54 and 1 at 1.55 Å)", "O1, O2 and O3": "1 P at 1.52 to 1.54 Å and 1 Zr at 2.01 to 2.09 Å (P–O–Zr 148 to 159°)", "O4": "1 P at 1.55 Å, 1 Zr at 2.17 Å and 1 Cd at 2.37 Å"}, "shortest_distances_of_other_pairs_Å": {"Cd–Zr": 3.28}, "lowest_mixture_of_other_formulas": [{"formula": "Zr2O(PO4)2", "space_group": "Cmce", "share_of_atoms": 0.557, "formation_energy_eV_per_atom": -3.089, "structure_is_from": "the Materials Project"}, {"formula": "ZrP2O7", "space_group": "P2_1/c", "share_of_atoms": 0.286, "formation_energy_eV_per_atom": -2.859, "structure_is_by_analogy": true}, {"formula": "Cd2P2O7", "space_group": "P-1", "share_of_atoms": 0.157, "formation_energy_eV_per_atom": -2.128, "structure_is_from": "the Materials Project"}], "energy_above_that_mixture_meV_per_atom": -6}, "structure": {"cell": {"a": 8.901, "c": 22.205}, "sites": [["Cd", "3a", 0, 0, 0], ["Zr", "6c", 0, 0, 0.1479], ["Zr", "6c", 0, 0, 0.3643], ["P", "18f", 0.0113, 0.2936, 0.7463], ["O", "18f", 0.0123, 0.1974, 0.8037], ["O", "18f", 0.0259, 0.202, 0.6909], ["O", "18f", 0.028, 0.208, 0.4133], ["O", "18f", 0.0245, 0.8379, 0.9196]], "relaxed_in": "r²SCAN", "before_relaxation": {"source": "a calculated one from the Materials Project", "space_group": "R-3", "cell": {"a": 8.89, "c": 22.195}, "sites": [["Cd", "3a", 0, 0, 0], ["Zr", "6c", 0, 0, 0.148], ["Zr", "6c", 0, 0, 0.3641], ["P", "18f", 0.011, 0.2936, 0.7464], ["O", "18f", 0.0109, 0.1969, 0.8037], ["O", "18f", 0.0235, 0.2011, 0.6911], ["O", "18f", 0.0249, 0.2065, 0.4134], ["O", "18f", 0.0268, 0.839, 0.9194]]}}, "notes_on_the_results": {"notes": ["Through its 6 O, Cd shares faces with 2 Zr, and corners with 6 P. Through its 6 O, Zr1 shares a face with 1 Cd, and corners with 6 P. Through its 6 O, Zr2 shares corners with 6 P. Through its 4 O, P shares corners with 1 Cd and 4 Zr.", "The formation energy is relative to hcp Cd, ω-Zr (lower in r²SCAN than its usual form), black P (measured enthalpies usually start from red P or else from white P, which lies higher) and O₂ molecules.", "The relaxed crystal is itself among the listed phases, one from the Materials Project, and the Materials Project or the COD lists a sample in its space group.", "No moments survive from a start with parallel spins.", "The band gap is direct, at Γ. The conduction bands are as low at the zone-boundary point k = (0, 0.5, 1), to within 0.01 eV. Here k is in the reciprocal axes of the conventional cell."]}, "run_times": {"relaxation_and_ground_state": ["The learned potential PET-MAD, first guess at the structure, which DFT may not use (35 atoms): 15 s on 4 vCPUs (AMD EPYC).", "r²SCAN single point, 2 runs (35 atoms): 10 s (25 k-points, spin-polarised) and 16 s (98 k-points) on 16 vCPUs (AMD EPYC).", "r²SCAN relaxation (35 atoms, 25 k-points, 6 steps): 15 s on 16 vCPUs (AMD EPYC).", "r²SCAN single point with band energies, 2 runs (35 atoms, 25 k-points): 13 s (bands at 43 k-points) and 15 s (bands at 32 k-points) on 16 vCPUs (AMD EPYC).", "Together these used 19 vCPU-minutes."]}}